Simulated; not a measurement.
{"formula": "ZnGeP2", "space_group": "I-42d", "property": "relaxed structure and ground state", "method": {"name": "PBEsol", "program": "VASP 6.6.1", "in_general": "The crystal is relaxed with density functional theory in VASP, a plane-wave PAW code, using PBEsol, a GGA functional, with spin. DFT starts from a learned potential's guess (PET-MAD or PET-OMat) where that lies near the starting structure, and from the starting structure too where the guess goes far. A few collinear magnetic orders are tried wherever a moment survives, and the relaxation keeps the starting symmetry unless such an order lowers it. All this is at 0 K, for perfectly ordered crystals, without zero-point energy, spin–orbit coupling, a Hubbard U or long-range dispersion forces. VASP gives the energies, forces and stresses, and our own optimiser moves the atoms and the cell, with the stress corrected for the finite cutoff."}, "structure": {"cell": {"a": 5.425, "c": 10.701}, "sites": [["Zn", "4a", 0, 0, 0], ["Ge", "4b", 0, 0, 0.5], ["P", "8d", 0.2519, 0.25, 0.125]], "relaxed_in": "PBEsol", "starting_structure": "a measured one from the Crystallography Open Database", "before_relaxation": {"space_group": "I-42d", "cell": {"a": 5.46, "c": 10.76}, "sites": [["Zn", "4a", 0, 0, 0], ["Ge", "4b", 0, 0, 0.5], ["P", "8d", 0.264, 0.25, 0.125]]}}, "values": {"volume_Å3_per_atom": 19.69, "density_g_per_cm3": 4.22, "formation_energy_eV_per_atom": -0.213, "band_gap_eV": 1.07, "least_direct_gap_eV": 1.24, "magnetic_order": "none"}, "measured": ["Measured at an unlisted temperature: a = 5.460 Å and c = 10.760 Å (Pfister, Acta Crystallographica 11, 221, 1958; COD 2310649). The relaxed volume is 1.8% smaller. In the measured cell, the relaxed fractional coordinates put every atom within 0.07 Å of its measured place."], "notes_on_the_results": {"notes": ["Relaxed ZnGeP₂: space group I-42d, 8 atoms in the primitive cell, 19.69 Å³ per atom, 4.22 g/cm³", "Neighbours: Zn has 4 P at 2.34 Å [ZnP₄ tetrahedron]. Ge has 4 P at 2.33 Å [GeP₄ tetrahedron]. P has 2 Ge at 2.33 Å and 2 Zn at 2.34 Å. The shortest Zn–Zn distance is 3.81 Å, Zn–Ge 3.81 Å and Ge–Ge 3.81 Å.", "Formation energy: −0.213 eV per atom, from hcp Zn (space group P6_3/mmc), Ge (space group Fd-3m) and black P (space group Cmce; measured enthalpies start from red P or else from white P, which lies higher).", "Magnetism: no moments survive from a start with parallel spins.", "Band gap (PBEsol): 1.07 eV, indirect, from Γ to a point near k = (0.14, 0, 1). The least direct gap is 1.24 eV, at Γ. Here k is in the reciprocal axes of the conventional cell."]}, "run_times": {"this_calculation": ["VASP, PBEsol single point, 2 runs (8 atoms): 16 s (32 k-points, spin-polarised, light settings) and 25 s (147 k-points) on 16 vCPUs (AMD EPYC).", "The learned potential PET-OMat, finite-difference Hessian to precondition DFT's relaxation (8 atoms): 14 s on 4 vCPUs (AMD EPYC).", "VASP, PBEsol relaxation (8 atoms, 32 k-points, 3 steps): 28 s on 16 vCPUs (AMD EPYC).", "VASP, PBEsol single point with band energies (8 atoms, 75 k-points, bands at 83 k-points): 36 s on 16 vCPUs (AMD EPYC).", "Together these used 29 vCPU-minutes."]}}